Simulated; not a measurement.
{"formula": "La2PdO4", "space_group": "I4/mmm", "property": "electron–phonon coupling and superconductivity", "method": {"name": "An attempt at harmonic phonons and their coupling to the electrons by linear response in r²SCAN, without spin–orbit coupling", "program": "dft", "known_error": "In our tests, several metals that have been made had an imaginary phonon in PBEsol, and of the 48 that didn't, three had one in r²SCAN."}, "notes": ["The remaining notes are on the crystal's structure and ground state.", "A real form can lie above another if it is made at high pressure or temperature. DFT can also misrank two forms, as r²SCAN puts rutile above anatase, and hcp Co above bcc."], "caution": "The crystal's structure or ground state is in some doubt; see the notes after the results.", "values": {"electron_phonon_coupling_lambda": null, "superconducting_temperature_K": null}, "structure": {"cell": {"a": 4.065, "c": 12.587}, "sites": [["La", "4e", 0, 0, 0.3493], ["Pd", "2a", 0, 0, 0], ["O", "4c", 0, 0.5, 0], ["O", "4d", 0, 0.5, 0.25]], "relaxed_in": "r²SCAN", "starting_structure": "a measured one from the Crystallography Open Database"}, "ground_state": {"method": "r²SCAN", "program": "dft", "energy_above_hull_meV_per_atom": 43, "magnetic_order": "none"}, "notes_on_the_results": {"notes": ["No value is given. In r²SCAN it has an imaginary harmonic phonon, of 22.4i meV at q = (0.5, 0.5, 0) in the reciprocal axes of the cell that is given. The crystal may distort, or be held by its atoms' own motion, or the functional may be wrong. In that phonon, O has 100% of the atoms' mean square displacement. That displacement is 100% in the plane of a and b. Of the mean square motion between O and its nearest neighbours (Pd and La), 1% is along the bonds and the rest across them.", "The remaining notes are on the crystal's structure and ground state.", "Another structure of this formula, one from Alexandria in space group Cmce, lies 18 meV per atom below the crystal."]}, "run_times": {"this_property": ["r²SCAN single point, 2 runs (7 atoms): 6 s (100 k-points) and 11 s (864 k-points) on 4 vCPUs (AMD EPYC).", "r²SCAN relaxation (7 atoms, 400 k-points, 3 steps): 12 s on 4 vCPUs (AMD EPYC).", "r²SCAN DFPT electron–phonon coupling with its ground state, Boltzmann resistivity and Eliashberg equations, stopped early after an imaginary phonon (7 atoms, 432 k-points, 16-point q-mesh): 86 s on 60 vCPUs (Intel Xeon).", "Together these used 88 vCPU-minutes."]}}